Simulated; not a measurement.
{"formula": "Na2FeS2", "space_group": "Ibam", "property": "relaxed structure and formation energy", "method": {"name": "r²SCAN", "program": "dft", "known_error": "On compounds other than oxides and halides in our tests, it missed measured formation enthalpies by 0.06 eV per atom and volumes by 1.6% on average. Its competing phases and elements may have used any of our builds. Put on one zero, their energies agreed within 0.13 meV per atom in nine of ten, but about one magnetic run in fifty ended in another state."}, "notes": ["A learned potential took the relaxation's first steps, and DFT finished it. No distortion of lower symmetry was looked for, except any that an order of spins or orbitals brings, so the crystal may be unstable against one.", "The hull is built from a list of measured and predicted phases of these elements, in the same method. Most of those were relaxed by a learned potential and then loosely by DFT, which in a few left the potential's cell as it was.", "In our tests the cohesive energies of 22 transition metals missed by 0.4 eV per atom on average, and a compound carries its elements' errors in proportion.", "The formation energy is relative to bcc Na, ferromagnetic bcc Fe and orthorhombic S₈.", "Our list of phases has no other structure of this formula, so none was compared.", "Its gap is called direct or indirect in the zone of the magnetic cell, which is twice as large as the crystal's primitive cell and folds its bands.", "r²SCAN can choose the wrong magnetic order, or give one to a crystal that really has none.", "r²SCAN puts the magnetic metals Cr, Fe and Co too low in energy beside many of their compounds, so this crystal's energy above the hull may be too high."], "caution": "Some of these results are doubtful; see the notes after them.", "values": {"formation_energy_eV_per_atom": -1.056, "energy_above_hull_meV_per_atom": 3, "cohesive_energy_eV_per_atom": 3.6, "band_gap_eV": 1.28, "gap_is_direct": false, "least_direct_gap_eV": 1.34, "density_g_per_cm3": 2.71, "volume_Å3_per_atom": 20.32, "magnetic_order": "antiferromagnetic", "kind_of_order_is_decided_in_this_method": true, "net_moment_μB_per_formula_unit": 0.0, "dimensions_of_bonding": 3, "is_polar": false, "nearest_neighbours_Å": {"Fe–S": 2.33, "Na–S": 2.8}, "neighbours": {"Na": "5 S at 2.80 to 3.06 Å [NaS₅ square pyramid; 1 more S at 3.60 Å]", "Fe": "4 S at 2.33 Å and 2 Fe at 2.78 Å [FeS₄ tetrahedron, angles 107 to 114°]", "S": "2 Fe at 2.33 Å (73° apart) and 5 Na at 2.80 to 3.06 Å"}, "shortest_distances_of_other_pairs_Å": {"Na–Fe": 3.09, "Na–Na": 3.42}, "lowest_mixture_of_other_formulas": [{"formula": "Na3Fe2S4", "space_group": "C2/c", "share_of_atoms": 0.72, "formation_energy_eV_per_atom": -1.047, "structure_is_from": "our own calculations"}, {"formula": "Na2S", "space_group": "Fm-3m", "share_of_atoms": 0.24, "formation_energy_eV_per_atom": -1.274, "structure_is_from": "the Materials Project"}, {"formula": "Fe", "share_of_atoms": 0.04}], "energy_above_that_mixture_meV_per_atom": 3}, "structure": {"cell": {"a": 6.395, "b": 11.425, "c": 5.563}, "sites": [["Na", "8j", 0.1552, 0.3543, 0], ["Fe", "4a", 0, 0, 0.25], ["S", "8j", 0.2146, 0.1116, 0]], "relaxed_in": "r²SCAN", "before_relaxation": {"source": "a calculated one from the Open Quantum Materials Database", "space_group": "Ibam", "cell": {"a": 6.405, "b": 11.375, "c": 5.595}, "sites": [["Na", "8j", 0.1544, 0.3541, 0], ["Fe", "4a", 0, 0, 0.25], ["S", "8j", 0.2136, 0.1111, 0]]}}, "notes_on_the_results": {"notes": ["Through its 5 S, Na shares edges with 7 Na and 2 Fe, and corners with 6 Na (Na–S–Na 90 to 172°) and 6 Fe. Through its 4 S, Fe shares edges with 4 Na and 2 Fe, and corners with 12 Na.", "The relaxed crystal is itself among the listed phases, one from OQMD.", "Without a U, the gap in r²SCAN of a compound with moments on an open d shell can be several times too narrow."]}, "run_times": {"relaxation_and_ground_state": ["The learned potential PET-OMat, first guess at the structure, which DFT may not use (10 atoms): 8 s on 4 vCPUs (Intel Xeon).", "r²SCAN single point, 15 runs: from 4 s (10 atoms, 32 k-points, light settings) to 82 s (20 atoms, 128 k-points, spin-polarised) on 4 vCPUs, summing to 4.4 min.", "r²SCAN relaxation (10 atoms, 48 k-points, spin-polarised, 6 steps): 15 s on 4 vCPUs (Intel Xeon 6975P-C).", "r²SCAN single point with band energies (20 atoms, 128 k-points, bands at 61 k-points, spin-polarised): 30 s on 16 vCPUs (AMD EPYC).", "r²SCAN single point with band energies, 2 runs (20 atoms, 128 k-points, spin-polarised): 67 s (bands at 52 k-points) and 2.1 min (bands at 45 k-points) on 4 vCPUs (Intel Xeon).", "Together these used 40 vCPU-minutes."]}}